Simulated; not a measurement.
{"material": "a (101) superlattice of rutile TiO₂ and SnO₂, with 2 and 2 planes of cations in turn, stress-free", "wanted": "its permittivity, soft modes and gap, as a capacitor's dielectric", "series": ["a (hkl) superlattice of rutile TiO₂ and SnO₂, with 2 and 2 planes of cations in turn, stress-free: the layers' plane changes", "a (101) superlattice of rutile TiO₂ and SnO₂, stress-free: the number of planes of each changes", "a (101) superlattice of rutile TiO₂ and another oxide, with 2 and 2 planes of cations in turn, stress-free: that oxide changes"], "method": "Plane-wave PAW DFT in VASP 6.6.1 (a patched build, r10), at 0 K and without spin, in a neutral periodic cell, Ti₈Sn₈O₃₂. It has a cutoff of 600 eV, mostly the GW potentials, a correction for Pulay stress, and 32 k-points, moved a quarter of a step off Γ. The learned potential PET-MAD searched for distortions from 34 shaken starts, and PBEsol relaxed its lowest minimum. Each functional relaxed the atoms and the lattice itself, and went on downhill wherever a vibration at Γ was unstable, alone or with a strain, whose stiffness was taken from the learned potential. So only distortions with this cell's period were tried. Force constants are by central differences: along all 141 directions in PBEsol, and along the soft and polar ones (17 in r²SCAN+rVV10 and 17 in the LDA) in the others, with PBEsol's between the rest. Optical permittivities and Born charges are by perturbation theory, which VASP doesn't have for meta-GGAs. So each permittivity that is labelled r²SCAN+rVV10 has that functional's structure and forces, but PBEsol's optical part and Born charges on that structure. For fields of 1 MV/cm, the atoms are relaxed at fixed strain under the field's forces on their zero-field Born charges, with the symmetry that the field leaves. Gaps are on a finer mesh through Γ. A hybrid's is for the r²SCAN+rVV10 structure, as PBEsol's gap there plus the hybrid's change from it on a coarse mesh. The dielectric-dependent hybrid is PBE0 with its share of exact exchange set to 1 over PBEsol's mean optical permittivity there.", "definitions": "Permittivities are relative and at fixed strain, for one domain with classical ions at 0 K, and have no part from moving walls, hopping defects or carriers. a, b and c are the conventional axes of the ideal rutile structure, as this cell deforms them. Where it shears them, values along a, b and c are along the three perpendicular directions that lie nearest to them. A mean is a third of the trace. A numerical range is for every force constant being 0.1 eV/Å² stiffer or softer, and a permittivity is given as over a value where a direction that carries a dipole is too flat to resolve. The permittivity between two fields is the change in electric displacement over the change in field, each applied to the relaxed cell. An axis's soft mode is the lowest transverse vibration that gives at least a tenth of the ions' permittivity along it, or else the one that gives most. Where several give about a tenth, a slight change in the forces can change which that is. A negative frequency is an imaginary one. A polar distortion is one that allows a polarisation which the ions on their ideal sites wouldn't, and may be only a dopant's off-centring. Shifts are from the nearest ideal sites, less the anions' mean shift. Their polarisation has no part from the electrons, and includes that of the atoms that move around a dopant or vacancy, which isn't ferroelectricity. Space groups hold within 0.012 Å, and coordinations are Hoppe's effective ones. A cell's framework is the bonds of the cations on Ti's sites, up to 1.3 times each one's mean length. The cell counts as its phase while it keeps most of the ideal framework's bonds, gains few others, and keeps roughly its shape, so it may be tilted, distorted, or rebuilt around a dopant.", "known_errors": ["Against measurements, where the first method is judged by marks that were set beforehand. In these checks alone, a cell with any polar distortion counts as having a 1/ε of 0, since none of the measured crystals is ferroelectric.", "1/ε of rutile, anatase, SnO₂ and GeO₂ at room temperature, in r²SCAN+rVV10, PBEsol and the LDA: 7 values are off by a mean 27%, 31% and 21%, or with signs −23%, −31% and −19% (mark 20%). That misses.", "1/ε of rutile, titanates and BaZrO₃ under 50 K, in r²SCAN+rVV10, PBEsol and the LDA: 6 values are off by a mean 32%, 49% and 31%, or with signs −27%, −49% and −2.7% (mark 20%). That misses.", "1/ε between undoped oxides or their axes, in r²SCAN+rVV10, PBEsol and the LDA: 20 changes are off by 23%, 24% and 26% of their mean size (mark 50%); the sign is right in 20, 20 and 20 of 20 (mark 80%). That passes. Scored again afterwards, with each polar cell's own permittivity: 20 changes are off by 24%, 26% and 26% of their mean size; the sign is right in 20, 19 and 20 of 20.", "SrTiO₃'s permittivity between ±1 MV/cm at room temperature, from a fit that is probably extrapolated, and which of two directions in rutile a field lowers more, in r²SCAN+rVV10, PBEsol and the LDA: 1 value is off by 39%, 54% and 17%, or with signs 39%, 54% and 17% (mark 30%); the sign is right in 1, 1 and 1 of 1 (mark 100%). That misses.", "Undoped oxides' soft modes at room temperature, in r²SCAN+rVV10, PBEsol and the LDA: 11 values are off by a mean 17%, 27% and 15%, or with signs −14%, −27% and −9% (mark 15%). That misses.", "Undoped oxides' lattice constants at room temperature, in r²SCAN+rVV10, PBEsol and the LDA: 12 values are off by a mean 0.2%, 0.3% and 1.2%, or with signs −0.2%, −0.3% and −1.2% (mark 0.5%). That passes.", "Undoped oxides' optical permittivity, which for the first method is PBEsol's on its structure, in r²SCAN+rVV10, PBEsol and the LDA: 7 values are off by a mean 15%, 16% and 15%, or with signs 15%, 16% and 15% (mark 10%). That misses.", "Undoped oxides' gaps, mostly optical ones, in HSE06, the dielectric-dependent hybrid, r²SCAN+rVV10, PBEsol and the LDA: 18 values are off by a mean 8%, 6%, 29%, 42% and 40%, or with signs −2.6%, 3.0%, −29%, −42% and −40% (mark 10%); 11 changes are off by 38%, 20%, 38%, 48% and 43% of their mean size (mark 50%); the sign is right in 10, 11, 10, 9 and 10 of 11 (mark 80%). That passes.", "No superlattice has a check against measurements.", "Undoped rutile TiO₂ is much too soft here. Its permittivity in r²SCAN+rVV10 is about 270 along a and 440 along c, against a measured 90 and 167 at room temperature, and 115 and 251 at 4 K (Samara and Peercy). So it probably turns polar too readily with strain or dopants. In PBEsol even the stress-free crystal distorts, by its vibration at (½, ½, ¼), which the real one doesn't.", "A ferroelectric cell's permittivity is that of one frozen domain. So a dopant or strain that makes it more polar can lower it here, and yet raise it at room temperature, by bringing the Curie point nearer. No such permittivity has a check against measurements.", "A finer k-mesh moved a soft mode's force constant by up to 0.1 eV/Å² in rutile, anatase and SrTiO₃, which is about 3% of a permittivity of 100, and 30% of one of 1,000. Equivalent axes can differ by as much. Four cases were repeated whole on finer meshes, which moved their gaps by under 1%.", "In the first 63 repeats in Quantum ESPRESSO, with other potentials, PBEsol's 1/ε differed by a median 3%. Soft crystals differed more: KTaO₃'s permittivity was about 330 here and 2,500 there, and BaO's 109 and 75.", "The learned potential slightly favours polar forms. Of the first 135 cells that were searched again from another seed, two ended lower, by 1 and 4 meV per formula unit. "], "static_permittivity_normal_to_the_layers": {"r²SCAN+rVV10": 20.5, "PBEsol": 21.3, "LDA": 20.8}, "static_permittivity_along_a_b_c": {"r²SCAN+rVV10": [25.2, 33.9, 21.6], "PBEsol": [23.1, 30.7, 20.8], "LDA": [28.2, 36.9, 22.9]}, "mean_static_permittivity": {"r²SCAN+rVV10": 26.9, "PBEsol": 24.9, "LDA": 29.4}, "principal_static_permittivities": {"r²SCAN+rVV10": [20.4, 26.4, 33.9], "PBEsol": [20.8, 23.1, 30.7], "LDA": [20.8, 30.4, 36.9]}, "optical_permittivity_along_a_b_c": {"PBEsol on the r²SCAN+rVV10 structure": [5.27, 5.37, 6.08], "PBEsol": [5.17, 5.29, 6.03], "LDA": [5.29, 5.38, 6.08]}, "normal to the layers": {"static_permittivity's_numerical_range": {"r²SCAN+rVV10": [20.4, 20.6], "PBEsol": [21.1, 21.5], "LDA": [20.7, 21.0]}, "permittivity_between_fields_of_±1_MV_per_cm": {"r²SCAN+rVV10": 20.5, "PBEsol": 21.3, "LDA": 21.0}, "polarisation_gained_in_each_field_uC_per_cm2": {"r²SCAN+rVV10": [1.72, 1.72], "PBEsol": [1.8, 1.8], "LDA": [1.77, 1.77]}, "energy_stored_in_each_field_J_per_cm3": {"r²SCAN+rVV10": [0.86, 0.86], "PBEsol": [0.9, 0.9], "LDA": [0.88, 0.88]}}, "soft_mode_along_a_b_c_per_cm": {"r²SCAN+rVV10": [182, 132, 382], "PBEsol": [172, 131, 372], "LDA": [175, 126, 382]}, "its_share_of_the_ions'_permittivity": {"r²SCAN+rVV10": [0.17, 0.23, 0.62], "PBEsol": [0.16, 0.1, 0.64], "LDA": [0.15, 0.24, 0.57]}, "the_cell's_lowest_and_highest_optical_vibration_per_cm": {"PBEsol": [97, 767]}, "gap_eV": {"r²SCAN+rVV10": 2.75, "PBEsol": 2.27, "LDA": 2.3, "HSE06": 4.01, "dielectric-dependent hybrid": 4.07}, "dielectric-dependent_hybrid's_share_of_exact_exchange": 0.18, "space_group": {"r²SCAN+rVV10": "P2_1/c", "PBEsol": "P2_1/c", "LDA": "P2_1/c"}, "a_b_c_A": {"r²SCAN+rVV10": [4.678, 4.682, 3.087], "PBEsol": [4.701, 4.702, 3.087], "LDA": [4.644, 4.653, 3.067]}, "angles_deg": {"r²SCAN+rVV10": [90.0, 90.1, 90.0], "PBEsol": [90.0, 90.1, 90.0], "LDA": [90.0, 90.0, 90.0]}, "volume_per_formula_unit_A3": {"r²SCAN+rVV10": 33.8, "PBEsol": 34.12, "LDA": 33.14}, "mean_polar_shift_of_Ti_along_a_b_c_A": {"r²SCAN+rVV10": [0.0, 0.0, 0.0], "PBEsol": [0.0, 0.0, 0.0], "LDA": [0.0, 0.0, 0.0]}, "what_explains_them_in_r²SCAN+rVV10": {"by_element": {"Ti": {"mean_bond_A": 1.948, "shortest_bond_A": 1.88, "coordination": 5.5, "largest_shift_A": 0.18, "mean_PBEsol_born_charge_along_a_b_c_e": [5.2, 5.5, 5.91]}, "Sn": {"mean_bond_A": 2.051, "shortest_bond_A": 2.032, "coordination": 6.0, "largest_shift_A": 0.06, "mean_PBEsol_born_charge_along_a_b_c_e": [4.37, 4.29, 5.29]}, "O": {"largest_shift_A": 0.14, "mean_PBEsol_born_charge_along_a_b_c_e": [-2.39, -2.45, -2.8]}}, "framework's_bonds": {"ideal": 96, "lost": 0, "new": 0}, "valence_edge": {"over_the_mean_potential_at_the_oxygen_cores_eV": 122.64, "elements'_shares": {"O": 0.98}}, "conduction_edge": {"over_the_mean_potential_at_the_oxygen_cores_eV": 125.4, "elements'_shares": {"Ti": 0.88, "O": 0.09}}}, "changes": {"from": "rutile TiO₂, stress-free", "1000 over the mean static permittivity": {"r²SCAN+rVV10": 34.1, "PBEsol": 38.1, "LDA": 30.0, "methods_agree_on_the_sign": "yes"}, "the gap, in eV": {"r²SCAN+rVV10": 0.54, "PBEsol": 0.4, "LDA": 0.46, "HSE06": 0.61, "dielectric-dependent hybrid": 1.07, "methods_agree_on_the_sign": "yes"}}, "r²SCAN+rVV10_structure": {"cell_A": [[0.0, 4.682, 0.0], [9.353, 0.0, 6.169], [9.359, 0.0, -6.178]], "fractional_positions": {"Ti": "0.5106 0.0043 0.2329; 0.9894 0.0043 0.9829; 0.4894 0.2457 0.0171; 0.5106 0.0043 0.7329; 0.9894 0.0043 0.4829; 0.4894 0.2457 0.5171; 0.0106 0.2457 0.2671; 0.0106 0.2457 0.7671", "Sn": "0.5013 0.4943 0.2546; 0.9987 0.4943 0.0046; 0.4987 0.7557 0.9954; 0.5013 0.4943 0.7546; 0.9987 0.4943 0.5046; 0.4987 0.7557 0.4954; 0.0013 0.7557 0.2454; 0.0013 0.7557 0.7454", "O": "0.1922 0.0780 0.3262; 0.3078 0.0780 0.0762; 0.6922 0.1720 0.1738; 0.2022 0.3164 0.0874; 0.1922 0.0780 0.8262; 0.3078 0.0780 0.5762; 0.6922 0.1720 0.6738; 0.8078 0.1720 0.4238; 0.2022 0.3164 0.5874; 0.2978 0.3164 0.3374; 0.6862 0.4136 0.4346; 0.8138 0.4136 0.1846; 0.1910 0.5745 0.3263; 0.3090 0.5745 0.0763; 0.6910 0.6755 0.1737; 0.1862 0.8364 0.0654; 0.8078 0.1720 0.9238; 0.2978 0.3164 0.8374; 0.6862 0.4136 0.9346; 0.8138 0.4136 0.6846; 0.1910 0.5745 0.8263; 0.3090 0.5745 0.5763; 0.6910 0.6755 0.6737; 0.8090 0.6755 0.4237; 0.1862 0.8364 0.5654; 0.3138 0.8364 0.3154; 0.7022 0.9336 0.4126; 0.7978 0.9336 0.1626; 0.8090 0.6755 0.9237; 0.3138 0.8364 0.8154; 0.7022 0.9336 0.9126; 0.7978 0.9336 0.6626"}}, "run_times": ["a search with the learned potential PET-MAD, 3 runs (24 to 48 atoms): 56 to 165 s each on 16 vCPUs (AMD EPYC).", "PBEsol relaxation in VASP, 2 runs (48 atoms): 2,846 to 4,217 s each on 32 vCPUs (AMD EPYC).", "PBEsol forces on displaced atoms in VASP, 21 runs (48 atoms): 1,933 to 4,680 s each on 32 vCPUs (AMD EPYC, Intel Xeon).", "a relaxation in VASP, with no result as it passed its time limit: 7,204 s on 32 vCPUs (Intel Xeon).", "r²SCAN+rVV10 relaxation in VASP, 2 runs (48 atoms): 4,559 to 5,192 s each on 32 vCPUs (AMD EPYC, Intel Xeon).", "PBEsol permittivity and Born charges by perturbation theory in VASP, 2 runs (48 atoms): 24,150 to 41,315 s each on 32 vCPUs (Intel Xeon).", "r²SCAN+rVV10 forces on displaced atoms in VASP, 8 runs (48 atoms): 3,287 to 4,287 s each on 32 vCPUs (AMD EPYC, Intel Xeon).", "perturbation theory in VASP, with no result as it passed its time limit: 32,404 s on 32 vCPUs (Intel Xeon).", "a relaxation under constant forces in VASP, with no result as it passed its time limit: 7,204 s on 32 vCPUs (Intel Xeon).", "r²SCAN+rVV10 relaxation under constant forces in VASP (48 atoms): 8,454 s on 32 vCPUs (Intel Xeon).", "r²SCAN+rVV10 levels on a fine mesh in VASP (48 atoms): 715 s on 32 vCPUs (AMD EPYC).", "PBEsol relaxation under constant forces in VASP (48 atoms): 2,449 s on 32 vCPUs (AMD EPYC).", "PBEsol levels on a fine mesh in VASP, 2 runs (48 atoms): 406 to 449 s each on 32 vCPUs (AMD EPYC).", "LDA relaxation in VASP, 2 runs (48 atoms): 2,084 to 4,181 s each on 32 vCPUs (AMD EPYC).", "LDA forces on displaced atoms in VASP, 7 runs (48 atoms): 2,132 to 3,229 s each on 32 vCPUs (AMD EPYC, Intel Xeon).", "LDA permittivity and Born charges by perturbation theory in VASP (48 atoms): 24,838 s on 32 vCPUs (AMD EPYC).", "LDA relaxation under constant forces in VASP (48 atoms): 3,521 s on 32 vCPUs (AMD EPYC).", "LDA levels on a fine mesh in VASP (48 atoms): 385 s on 32 vCPUs (AMD EPYC).", "HSE06 single point in VASP, 3 runs (24 to 48 atoms): 648 to 2,271 s each on 32 vCPUs (AMD EPYC, Intel Xeon).", "dielectric-dependent hybrid single point in VASP (48 atoms): 1,754 s on 32 vCPUs (AMD EPYC).", "PBEsol relaxation in VASP, 6 runs (24 atoms): 154 to 585 s each on 16 vCPUs (AMD EPYC, Intel Xeon).", "PBEsol forces on displaced atoms in VASP, 9 runs (24 atoms): 512 to 931 s each on 16 vCPUs (AMD EPYC, Intel Xeon).", "r²SCAN+rVV10 relaxation in VASP, 3 runs (24 atoms): 811 to 1,492 s each on 16 vCPUs (AMD EPYC).", "PBEsol permittivity and Born charges by perturbation theory in VASP, 2 runs (24 atoms): 1,226 to 1,533 s each on 16 vCPUs (AMD EPYC).", "r²SCAN+rVV10 forces on displaced atoms in VASP, 4 runs (24 atoms): 730 to 854 s each on 16 vCPUs (Intel Xeon).", "LDA relaxation in VASP, 2 runs (24 atoms): 320 to 877 s each on 16 vCPUs (AMD EPYC).", "LDA forces on displaced atoms in VASP, 2 runs (24 atoms): 286 to 532 s each on 16 vCPUs (AMD EPYC, Intel Xeon).", "PBEsol levels on a fine mesh in VASP, 2 runs (24 atoms): 229 to 295 s each on 16 vCPUs (AMD EPYC, Intel Xeon)."]}